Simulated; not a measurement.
{"material": "amorphous SiO₂/largely crystalline HfO₂ with an oxide layer of Tl, at 3.6×10¹⁴ cations/cm²", "family": "thinner and thicker dipole layers between amorphous silica and largely crystalline hafnia", "design": {"dopant": "Tl", "codopant": null, "share": 50, "cations": 4}, "added_cations_1e14_per_cm2": {"Tl": 3.63}, "method": "Learned potentials made this structure. NEP89 quenched the two films, and PET-MAD relaxed them, and then, with every mass set to 25 u, melted the middle of the stack at 5000 K, held it at 3200 K for 4.5 ps, cooled it to 1400 K in 9 ps and then to 100 K, and relaxed it. r²SCAN at 500 eV (PAW, Γ point, dipole correction) then relaxed it for up to 12 steps, towards 0.12 eV/Å. Atoms tagged 0 stayed where the potentials put them, and those tagged 2 moved as one body. The undoped stacks' and crystalline oxides' values were calculated beforehand in the DFT code, with the same PAW files. A threshold shift is the vacuum step of a blank, which is the same stack with a layer of HfO₂, less this stack's. The blank's layer has as many cations as this one. What HSE06 adds to the blank is taken from a blank with eight. No cell was tested for whether bonds still join the silica to the hafnia.", "check_against_measurements": {"summary": "At these doses this method failed its check, on La, Al and Y. With 4 cations their shifts from the blank were 0.165 V off (root mean square), where predicting no shift gives 0.166, and with 12 they were 0.37 V off, against 0.29. From the stack with no layer, which wasn't the check's zero, they were 0.05 and 0.20 V off. At both doses the three came out in the measured order, and differences between them were 0.04 and 0.31 V off, against 0.26 and 0.47 for predicting none. The measured values were interpolated or scaled from other doses. The other elements, and the gap, thickness and energy, are unchecked.", "properties": {}}, "limits": "There is no silicon channel, gate metal or fixed charge, and the layer was put at the interface by hand. The potentials have no explicit long-range electrostatics. PET-MAD's energies favour large dipoles more than r²SCAN's do, so it probably exaggerates differences between layers. The slab's free faces can set its gap. The melt's height is fixed by an assumed volume for each oxide, which the added thickness mostly repeats.", "zero_of_the_shifts": "The blank only adds HfO₂ to HfO₂, which should shift nothing, yet its vacuum step lies 0.21 ± 0.05 V from that of the stack with no layer, for an unknown cause. So the zero of these shifts is unsure by about that much, and those from the blank were mostly more negative than the measured ones.", "cells": 127, "threshold_shift_V": {"mean": -0.675, "standard_error": 0.078}, "added_thickness_angstrom": {"mean": 1.381, "standard_error": 0.028}, "slab_gap_r2SCAN_plus_HSE06_opening_eV": {"mean": 4.266, "standard_error": 0.072}, "energy_per_cation_from_crystalline_oxide_eV": {"mean": -0.894, "standard_error": 0.068}, "single_cells_shifts_V": [0.37, -1.29, -0.07, -1.34, -0.2, 0.76, -1.04, -0.58, -2.32, -1.06, -0.29, -0.38, -1.39, -0.87, -1.27, -0.71, -0.28, -1.26, 0.85, -0.83, -1.06, -0.82, -1.85, 1.37, -0.53, -0.7, -1.09, 0.26, -1.6, -0.33, -0.02, -0.86, -0.83, -1.29, -0.17, -1.07, -0.88, 1.37, -1.4, -1.26, -0.43, -0.5, -0.58, -0.77, -0.49, -0.53, -0.92, -0.9, -1.56, 0.2, -1.47, -2.31, -0.5, -0.31, -0.02, -2.02, -1.73, 1.44, -1.34, -2.38, -1.88, -0.88, -1.28, 0.3, -0.42, -1.97, -2.76, -0.08, -0.24, 0.36, -1.34, 1.75, -1.13, -0.72, -2.06, 0.35, -0.52, -2.14, -1.58, 0.95, -0.79, -0.66, -0.71, -3.62, -0.25, -0.98, -0.47, -1.37, -0.1, 1.15, -0.28, -0.16, 0.76, -0.74, -0.58, -1.92, -0.12, -2.24, -0.36, 0.35, -0.53, -0.36, 0.74, -0.64, -0.72, 0.08, -1.19, -0.65, -1.13, -0.15, -0.52, -0.79, -0.89, 0.57, 0.13, -1.51, -0.28, -1.51, -1.04, -0.78, -0.26, -1.16, 0.42, -0.81, -0.3, -0.42, -0.55], "report": "Means over 127 cells, each ± its standard error. Learned potentials melted, quenched and relaxed them, and r²SCAN relaxed their middles further.\nLeft out: 1 because an atom of the melt reached an outer face.\nThreshold shift from the blank: −0.67 ± 0.08 V. Single cells scatter by 0.88 V, with quartiles of −1.23, −0.70 and −0.25 V.\nThat is a dipole of −0.49 ± 0.06 D for each added cation, counted positive where the hafnia's side is positive.\nFrom the stack with no layer, the shift would be −0.46 ± 0.08 V. At this dose that zero came nearer the measurements, on the three elements that were compared.\nFormal ionic charges on the same atoms, with no electronic screening, would give −2.47 ± 0.39 V from the blank.\nIn 4 of the cells, HSE06 at fixed atoms moves the shift by −0.05 ± 0.03 V. That isn't included.\nNo measured shift was compared for Tl.\nTl: effective coordination number 3.7, with Tl–O bonds of 2.65 Å. Of its oxygens, 55% also bind Si and 61% Hf. Its depths have a standard deviation of 1.5 Å.\nAgainst the stack with no layer, Si–O–Si bridges change by +0.9 ± 0.2 a cell, and oxygens on just one Si by −1.6 ± 0.3. Against the blank, whose HfO₂ itself opens about two bridges, they change by +2.4 ± 0.2 and −4.7 ± 0.4.\nThickness added to the stack with no layer: +1.38 ± 0.03 Å. The melt was held 1.28 Å taller, by an assumed 35.2 Å³ for each added cation with its oxygen, so this thickness mostly repeats an input.\nGap of the whole slab: 4.27 ± 0.07 eV, against 5.13 in the blank. It is r²SCAN's mean of 3.51 eV, plus the 0.76 eV that HSE06 adds in 4 of the cells.\nIn r²SCAN the highest filled state lies 69% on O, 26% on Tl, with 13% in the two unmelted outer layers. In r²SCAN the lowest empty state lies 39% on O, 33% on Tl, 24% on Hf, with 23% in the two unmelted outer layers. A state's shares are as the DFT code divides it among the atoms, and another division would give other shares.\nEnergy to take in a cation from Tl₂O (space group 166, at its PBEsol structure): −0.89 ± 0.07 eV. It includes what the fast quench leaves in the glass.\nThe blank's layer has as many cations as this one. What HSE06 adds to the blank is taken from a blank with eight. No cell was tested for whether bonds still join the silica to the hafnia.\nr²SCAN's root mean square force on the melted atoms was 0.20 eV/Å before it relaxed them. The largest force left in a cell has a median of 0.10 eV/Å, and is at most 1.52.", "run_times": ["melt and quench of 2 cells with the learned potential PET-MAD, 64 runs (150 atoms): 1,851 to 4,333 s each on 4 vCPUs (AMD EPYC, Intel Xeon).", "r²SCAN relaxation, 127 runs (150 atoms): 107 to 1,980 s each on 16 vCPUs (AMD EPYC, Intel Xeon).", "HSE06 single point, 4 runs (150 atoms): 478 to 861 s each on 16 vCPUs (AMD EPYC, Intel Xeon)."]}